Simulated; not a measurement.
{"formula": "Ba4Cu2O7", "space_group": "P2_1/c", "property": "spin–orbit splittings at the band edges", "method": {"name": "r²SCAN with spin–orbit coupling", "program": "dft", "known_error": "In our tests on 11 semiconductors with no atom heavier than tellurium, r²SCAN's split-off energies were typically 5% under the measured ones (in Carrier and Wei, arXiv:cond-mat/0403409), while its gaps are usually too narrow, and its spin splittings have had only one test against measurement (Sakano et al., arXiv:1205.3005)."}, "notes": ["The bands, and so the gap, were made self-consistent with spin–orbit coupling, with no atom moved.", "The crystal has an inversion, which with time reversal keeps every level twofold, so no band's spins are split.", "Coordinates of k are in the reciprocal axes of the conventional cell.", "The remaining notes are on the crystal's structure and ground state.", "In our tests on oxides and fluorides of Cu or Ag that is beyond divalent, the gap in r²SCAN was typically 45 to 65% narrower than HSE06's, which may itself be too wide."], "structure": {"cell": {"a": 7.016, "b": 5.73, "c": 11.353, "beta": 113.91}, "sites": [["Ba", "4e", 0.2869, 0.2407, 0.9387], ["Ba", "4e", 0.2871, 0.7361, 0.7051], ["Cu", "4e", 0.0002, 0.7451, 0.3838], ["O", "2a", 0, 0, 0], ["O", "4e", -0.0001, 0.0201, 0.7232], ["O", "4e", 0.2938, 0.2399, 0.6851], ["O", "4e", 0.2943, 0.743, 0.9616]], "relaxed_in": "r²SCAN", "starting_structure": "a guess, made by putting other elements into another crystal's structure, and relaxing or resizing it with learned potentials"}, "values": {"r²SCAN_gap_without_the_coupling_eV": 1.05, "r²SCAN_gap_with_the_coupling_eV": 1.04, "valence_top_at": "near k = (0.14, 0.39, 0.39)", "conduction_bottom_at": "near k = (0.47, 0.36, −0.03)", "valence_spin_splitting_meV": 0, "valence_spin_splitting_coefficient_α_eV_Å": 0, "conduction_spin_splitting_meV": 0, "conduction_spin_splitting_coefficient_α_eV_Å": 0}, "ground_state": {"method": "r²SCAN", "program": "dft", "energy_above_hull_meV_per_atom": 0, "magnetic_order": "none"}, "notes_on_the_results": {"notes": ["Without the coupling, neither edge is a threefold level that lies clear of the other bands, so no split-off energy is given."]}, "run_times": {"this_property": ["r²SCAN+SOC single point with band energies (26 atoms, 24 k-points, with a search for the band edges over many further k-points): 30 s on 16 vCPUs (AMD EPYC)."]}}